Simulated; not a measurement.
{"material": "amorphous As₃₇Ga₂₃S₄₀", "nominal_atomic_percent": {"As": 37.0, "Ga": 23.0, "S": 40.0}, "how_its_cells_were_made": "A learned potential (a NEP) cooled 6 melts of about 100 atoms (starting temperature 1200 K) at 0.7 K/ps, under 0.3 GPa, and another, PET-MAD, annealed them. VASP, in r²SCAN+rVV10 without spin, then relaxed each glass's atoms and volume at 0 K. The melts were cooled under a load, which was chosen to bring six trial glasses near their measured densities. So fast a quench leaves more disorder than a real glass has, and the composition may really crystallise or unmix.", "cell": "Number 3 of 6. One cell's values scatter about the glass's.", "atoms_in_the_cell": {"As": 37, "Ga": 23, "S": 40}, "structure": {"method": "A learned potential's quench, last relaxed in r²SCAN+rVV10 by our DFT code.", "cubic_cell_side_angstrom": 13.45, "positions_angstrom": {"As": [[9.05, 8.5, 5.65], [4.34, 2.93, 10.75], [7.84, 7.6, 3.74], [12.23, 0.7, 12.32], [4.02, 1.77, 12.92], [4.31, 4.35, 4.13], [6.23, 2.81, 3.61], [6.28, 10.94, 4.84], [7.03, 9.7, 2.85], [8.3, 6.68, 8.69], [4.36, 4.05, 0.41], [8.14, 0.06, 2.93], [9.05, 8.99, 9.3], [10.71, 8.16, 10.94], [7.07, 9.52, 6.69], [8.82, 7.06, 12.07], [6.59, 3.43, 1.27], [12.5, 0.87, 4.74], [5.47, 11.61, 13.41], [7.72, 5.42, 10.7], [5.63, 7.48, 6.84], [3.02, 1.23, 2.51], [10.01, 10.42, 4.43], [2.06, 11.39, 5.43], [0.64, 0.6, 1.96], [4.66, 0.93, 9.31], [5.82, 13.12, 1.93], [8.38, 12.19, 5.06], [5.18, 2.28, 7.24], [2.9, 9.35, 8.09], [8.19, 4.43, 3.74], [3.36, 11.63, 7.51], [0.61, 8.99, 12.79], [0.42, 2.2, 13.41], [2.83, 3.65, 2.28], [10.71, 7.28, 8.64], [6.4, 1.25, 0.12]], "Ga": [[1.58, 12.65, 8.88], [3.49, 7.52, 12.38], [5.08, 9.62, 1.32], [0.05, 10.42, 6.36], [2.38, 5.56, 9.48], [10.21, 3.73, 0.51], [13.17, 7.78, 4.02], [1.13, 10.02, 1.51], [1.98, 6.93, 6.12], [2.97, 7.04, 2.31], [11.46, 12.85, 8.39], [13.06, 2.28, 8.23], [0.58, 12.42, 12.2], [8.07, 3.37, 7.22], [8.21, 0.65, 8.83], [4.88, 8.2, 9.15], [9.75, 7.41, 2.19], [6.96, 8.8, 12.14], [1.32, 0.26, 5.59], [9.56, 3.8, 10.78], [8.88, 10.6, 1.4], [11.89, 4.07, 3.18], [12.64, 5.45, 9.6]], "S": [[5.53, 7.71, 0.1], [12.73, 10.62, 12.01], [9.08, 5.84, 0.56], [2.18, 3.53, 10.54], [1.59, 1.23, 7.72], [11.51, 1.16, 6.85], [12.74, 4.39, 7.67], [7.16, 1.21, 6.74], [9.25, 4.48, 5.71], [9.84, 3.05, 2.74], [3.16, 9.35, 2.53], [13.16, 11.33, 8.59], [9.79, 12.64, 1.7], [11.4, 11.29, 5.95], [4.29, 6.44, 10.51], [13.32, 2.99, 4.51], [11.59, 4.62, 11.32], [2.29, 13.01, 10.94], [3.14, 1.35, 4.74], [9.42, 12.24, 9.0], [6.12, 9.67, 10.27], [10.39, 9.05, 0.83], [7.62, 10.9, 12.89], [2.62, 9.54, 11.85], [9.27, 2.37, 12.52], [13.36, 8.04, 6.35], [1.63, 12.26, 0.86], [1.45, 6.31, 3.91], [3.69, 8.56, 6.04], [2.83, 5.27, 7.29], [0.72, 6.98, 10.01], [9.51, 2.6, 8.81], [12.13, 1.13, 10.06], [6.12, 4.21, 7.92], [6.59, 0.58, 10.36], [2.07, 6.46, 0.33], [11.4, 6.35, 3.51], [12.5, 3.96, 0.92], [4.95, 6.2, 2.96], [13.08, 9.83, 3.17]]}}, "density": {"method": "The volume that VASP's r²SCAN+rVV10 gave after the learned potential's quench.", "known_error": "It was about 4% under the measured density in 32 chalcogenide glasses and films.", "g_per_cm3": 3.86}, "thermal_conductivity": {"method": "Calculated by the harmonic theory of Allen and Feldman, in r²SCAN+rVV10 without spin, by our plane-wave PAW DFT code. That relaxed the cell's atoms again at its volume, to 0.003 eV/Å, and found its force constants by perturbation theory, at 420 eV and Γ. They were interpolated to 4×4×4 wavevectors. The long-ranged forces of the Born charges are left out in this cell, where the filled and empty levels at that k-point, which may be a defect's, lie within 0.5 eV, and the levels there are smeared by 0.05 eV. A mode's diffusivity sums its couplings to the others by the heat flux, and we gave that sum's delta function a Gaussian's standard deviation of 0.58 meV, which is four spacings of the lower half of the modes. The modes have Bose–Einstein statistics, and the structure is frozen at every temperature. Anharmonicity, the long free paths of sound waves, any electrons' heat and a film's interfaces are left out.", "known_error": "It usually reads low, and it failed its check on changes. For about 35 chalcogenide glasses and films at room temperature, it gave a median of about 0.75 of the measured value, and 0.6 to 1.15 for eight in ten. Most bulk selenides read about 0.7, as did Ge₂Sb₂Te₅, the best-measured film, while one laboratory's films and two Te-rich glasses mostly read high. It followed the changes among bulk Ge–Ga–Se glasses, but among like tellurides it did worse than assuming none. Other temperatures are unchecked, and many such glasses soften or crystallise below 600 K.", "at_300_k_w_per_m_k": 0.206, "along_x_y_and_z_at_300_k_w_per_m_k": [0.194, 0.191, 0.233], "by_temperature_w_per_m_k": {"100 K": 0.176, "150 K": 0.192, "200 K": 0.2, "250 K": 0.204, "300 K": 0.206, "400 K": 0.209, "500 K": 0.21, "600 K": 0.211}}, "run_times": ["r²SCAN+rVV10 relaxation, perturbation theory and Allen–Feldman sums in our DFT code (100 atoms): 2,100 s on 16 vCPUs (AMD EPYC)."]}